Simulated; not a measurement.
{"formula": "RbLiMn2Cl6", "space_group": "C2/c", "property": "Bader charges", "method": {"name": "r²SCAN+U+rVV10 (U = 1.7 eV on Mn), with Bader's analysis of the density", "program": "our DFT code", "known_error": "In our tests on over 100 crystals, our DFT code's and VASP's mean charges of an element differed by 0.01 e in the median, and by about 0.3 e at most, in perchlorates, where our DFT code's match a calculation with all the electrons."}, "notes": ["A Bader charge is not an oxidation state: in a salt it's usually smaller, and in an alloy it also counts how the atoms share the space.", "Our own script averages the atoms' charges, and gives any maximum of the density on a bond between two like atoms of a non-metal or metalloid to those atoms.", "The remaining notes are on the crystal's structure and ground state.", "In our tests on five chlorides and bromides, the gap in r²SCAN with a U was up to 1.5 eV too narrow.", "r²SCAN+U+rVV10 can choose the wrong magnetic order, or give one to a crystal that really has none."], "caution": "The crystal's structure or ground state is in some doubt; see the notes after the results.", "values": {"mean_charges_e": {"Rb": 0.87, "Li": 0.9, "Mn": 1.43, "Cl": -0.77}, "mean_basin_volumes_Å3": {"Rb": 26.5, "Li": 3.6, "Mn": 14.5, "Cl": 35.6}}, "structure": {"cell": {"a": 13.355, "b": 11.948, "c": 7.617, "beta": 112.62}, "sites": [["Rb", "4e", 0, 0.1653, 0.25], ["Li", "4e", 0, 0.8233, 0.25], ["Mn", "8f", 0.1882, 0.4359, 0.1869], ["Cl", "8f", 0.1208, 0.2743, 0.0074], ["Cl", "8f", 0.1207, 0.0579, 0.6708], ["Cl", "8f", 0.1335, 0.4137, 0.4566]], "relaxed_in": "r²SCAN+U+rVV10 (U = 1.7 eV on Mn)", "starting_structure": "a calculated one from the Alexandria database"}, "ground_state": {"method": "r²SCAN+U+rVV10", "program": "our DFT code", "energy_above_hull_meV_per_atom": 100, "magnetic_order": "antiferromagnetic"}, "notes_on_the_results": {"notes": ["The basins leave out 3% of the cell, where the density is under 0.001 electrons per bohr³.", "The remaining notes are on the crystal's structure and ground state.", "The crystal's relaxation moved far from the starting structure."]}, "run_times": {"this_property": ["Our DFT code, r²SCAN+U+rVV10 single point with Bader charges (20 atoms, 75 k-points, spin-polarised): 32 s on 16 vCPUs (AMD EPYC)."]}}